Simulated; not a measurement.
{"formula": "LaCoN3", "space_group": "Cmmm", "property": "magnetic ground state among collinear orders", "method": {"name": "r²SCAN", "program": "dft", "known_error": "On metals of V to Ni other than oxides and halides in our tests, it told rightly whether a magnet has a net moment or is an antiferromagnet in 82 of 96, made strong magnets' net moments 14% too large on average, and gave moments to 13 of 22 that have no magnetic order. Its competing phases and elements may have used any of our builds. Put on one zero, their energies agreed within 0.13 meV per atom in nine of ten, but about one magnetic run in fifty ended in another state."}, "notes": ["The moments are spins alone, and a site's is that within a sphere whose radius is about 0.4 of its atom's shortest bond.", "A label such as N1 counts that element's sites, in the structure's order.", "Plain r²SCAN's moments in the antiferromagnetic metals that we tested were about right where the measured ones are large, but 1 to 2 μB too high where those are about 2 μB or less. Plain r²SCAN also gives moments, small or large, to many metals that have no magnetic order.", "r²SCAN puts the magnetic metals Cr, Fe and Co too low in energy beside many of their compounds, so this crystal's energy above the hull may be too high."], "caution": "Some of these results are doubtful; see the notes after them.", "structure": {"cell": {"a": 5.486, "b": 13.352, "c": 3.526}, "sites": [["La", "4i", 0, 0.1582, 0], ["Co", "4j", 0, 0.3525, 0.5], ["N", "4f", 0.25, 0.25, 0.5], ["N", "8q", 0.2241, 0.4543, 0.5]], "relaxed_in": "r²SCAN", "starting_structure": "a calculated one from the Alexandria database"}, "values": {"magnetic_order": "antiferromagnetic", "kind_of_order_is_decided_in_this_method": true, "net_moment_μB_per_formula_unit": 0.0, "site_moments_μB": {"Co": [0.79, -0.79], "N1": [0.07, -0.07]}, "list_of_orders": [{"order": "the ground state's order (spins opposed in all of the Co–Co pairs at 3.52 Å, none at 3.88 Å and all at 3.92 Å)", "energy_meV_per_magnetic_atom": -18.4}, {"order": "spins opposed in none of the Co–Co pairs at 3.52 Å, none at 3.88 Å and all at 3.92 Å", "energy_meV_per_magnetic_atom": -14.2}, {"order": "spins opposed in half of the Co–Co pairs at 3.52 Å, none at 3.88 Å and all at 3.92 Å", "energy_meV_per_magnetic_atom": -13.0}, {"order": "spins opposed in all of the Co–Co pairs at 3.52 Å, half at 3.88 Å and all at 3.92 Å", "energy_meV_per_magnetic_atom": -8.3}, {"order": "spins opposed in all of the Co–Co pairs at 3.52 Å, all at 3.88 Å and all at 3.92 Å (0.4 μB on Co)", "energy_meV_per_magnetic_atom": -1.1}, {"order": "no moments", "energy_meV_per_magnetic_atom": 0}]}, "ground_state": {"method": "r²SCAN", "program": "dft", "energy_above_hull_meV_per_atom": 63}, "notes_on_the_results": {"notes": ["By their coarse meshes of k-points, the list's energies can be several meV off.", "Another structure of this formula, one from the Materials Project in space group C2/m, lies 27 meV per atom below the crystal.", "Spins are opposed in all of the Co–Co pairs at 3.53 Å and in none at 3.88 Å. The pairs that N bridges at over 140° are Co–N–Co at 3.88 Å (180°), all parallel.", "This is the lowest state found from 20 collinear starts. The list's distances and energies, per Co, are from rougher runs with fewer k-points, on the structure relaxed from parallel spins. With the two compared states relaxed and with the full k-points, this state lies 21 meV per Co below the state without moments. The list leaves out further states, from −7.7 up.", "The ground state's bands, in r²SCAN, touch or overlap only slightly, and that functional can close a real gap."]}}